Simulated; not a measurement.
{"material": "HfO2 with Ba on 3.12% of the cation sites and compensating vacancies on 1.56% of the O sites, as a (001) film at -1% biaxial strain", "wanted": "its permittivity, stiffness and piezoelectric constants", "series": ["Fluorite oxides with 1 Ba on cation sites and 1 anion vacancy, in a cell of 32 formula units, as a (001) film at -1% strain: the host changes", "HfO2 with 1 X on cation sites and 1 anion vacancy, in a cell of 32 formula units, as a (001) film at -1% strain: the element X changes", "HfO2 with 1 Ba on cation sites and 1 anion vacancy, in a cell of 32 formula units, as a (001) film: the strain changes"], "method": "Plane-wave PAW DFT in our DFT code, at 0 K, in a neutral periodic cell of 32 formula units, Hf31BaO63, with a smooth cutoff centred at 570 eV (510 in HSE06). Structures were searched with the learned potential PET-MAD, and relaxed on the forces of r²SCAN+rVV10. The cations are in one fixed quasi-random arrangement. Vacancies and guest anions are on the lowest sites that a search of each stress-free phase found. The search for the tetragonal phase leans against forms in which Hf and Zr lose their eighth bond, so such a form can lie lower. The film is a bulk cell with no surfaces, whose plane is held at this strain from the same composition's stress-free polar phase (positive is tensile). It can stretch and shear out of that plane. The other phases are clamped to that plane, each in the lowest of the orientations that fit it best. One that wasn't found may last in an orientation that fits less well. Values in r²SCAN, PBEsol and LDA are each relaxed again in that functional, on its own lattice. Gaps are between the last filled and the first empty level on four k-points that include Γ, after a search for lower electronic states, and HSE06's are on the r²SCAN+rVV10 structures. Optical permittivities and Born charges are by perturbation theory, on k-points that our DFT code refines. The ions' harmonic response, the stiffness and the Berry phases are by finite differences on the k-point (¼, ¼, ¼).", "definitions": "Permittivities are relative and at fixed strain, stiffnesses are at fixed field, and piezoelectric constants are the proper ones. All are those of one domain, with no part from moving walls, hopping defects or a change of phase. Axes 1, 2 and 3 are x, y and z, which lie along or near each cell's a, b and c. In the polar phase a is the long axis, and c points along the polarisation as counted from the fluorite structure. The tetragonal phase has a cell like the fluorite's, and its fourfold axis is that of its largest shift, which is usually a. d33f is along the normal of the film, with the plane across it clamped. A mean is a third of the trace. Stiffnesses are the slopes of the stress in the strained state, and C13 is that of σ3. The effective polar frequency is that at which one vibration with all the Born charges' strength would give the ions' part of the permittivity. The shifts are means along axis 3, for a field or a strain along it, and linearity is tested only there. Coordinations are Hoppe's effective ones.", "known_errors": ["Mean errors of r²SCAN+rVV10 against measurements at room temperature, with marks that were set beforehand: monoclinic and polar fluorites' static permittivity, 17% on 4 values (mark 25%); bulk yttria-stabilised zirconia's static permittivity, 21% on 4 values (mark 20%) and 44% on 1 change with doping, which misses; doped tetragonal and cubic films' static permittivity, 41% on 6 values (mark 25%), which misses; yttria-stabilised zirconia's optical permittivity, 9% on 1 value (mark 10%).", "For HfO2 and its alloys alone, the sizes were off by these amounts: static permittivity −31 to +145% (8 values).", "For ZrO2 and its alloys alone, the sizes were off by these amounts: static permittivity −11 to +27% (6 values); optical permittivity +9% (1 value).", "Laboratories differ by up to about half on these permittivities. Stiffnesses, piezoelectric constants, strained films and uncompensated vacancies weren't checked against measurements.", "Against denser k-meshes, in one or two doped cells, the semilocal permittivities, stiffnesses and e33 moved by 0.2% at most, and the shears' e by under 2%, but the one k-point splits tetragonal HfO2's two equal principal values by up to 6%.", "In 16 polar cells VASP, along our DFT code's patterns of shifts, differed on average by 2.9% in the ions' part of ε33, 3.7% in e33 and 0.6% in C33.", "In 3 doped hafnias, the standard deviation between two or three quasi-random arrangements was 0 to 2% in the monoclinic phase's mean static permittivity, 1 to 5% in the polar one's, 18 to 39% in the tetragonal one's and 7 to 43% in e33.", "In 5 doped zirconias, the standard deviation between two or three quasi-random arrangements was 0 to 1% in the monoclinic phase's mean static permittivity, 1 to 10% in the polar one's, 2 to 7% in the tetragonal one's and 3 to 32% in e33."], "doubts": ["Some of these results are doubtful; see the notes after them."], "phases": {"polar orthorhombic (Pca2₁)": {"mean_static_permittivity": {"r²SCAN+rVV10": 20.4, "r²SCAN": 21.0, "PBEsol": 21.7, "LDA": 20.6}, "static_permittivity_normal_to_the_film": {"r²SCAN+rVV10": 21.7, "r²SCAN": 22.3, "PBEsol": 22.6, "LDA": 21.5}, "static_permittivity_11_22_33": {"r²SCAN+rVV10": [18.4, 21.1, 21.7], "r²SCAN": [19.0, 21.8, 22.3], "PBEsol": [19.6, 22.8, 22.6], "LDA": [18.7, 21.8, 21.5]}, "mean_optical_permittivity": {"r²SCAN+rVV10": 4.72, "r²SCAN": 4.7, "PBEsol": 5.12, "LDA": 5.15}, "e33_C_per_m2": {"r²SCAN+rVV10": -1.15, "r²SCAN": -0.98, "PBEsol": -1.09, "LDA": -1.29}, "e31_C_per_m2": {"r²SCAN+rVV10": -1.19, "r²SCAN": -1.38, "PBEsol": -1.16, "LDA": -0.98}, "e32_C_per_m2": {"r²SCAN+rVV10": -1.58, "r²SCAN": -1.55, "PBEsol": -1.53, "LDA": -1.53}, "e15_C_per_m2": {"r²SCAN+rVV10": -0.14, "r²SCAN": -0.19, "PBEsol": -0.13, "LDA": -0.07}, "e24_C_per_m2": {"r²SCAN+rVV10": 0.62, "r²SCAN": 0.61, "PBEsol": 0.66, "LDA": 0.68}, "d33f_pm_per_V": {"r²SCAN+rVV10": -2.92, "r²SCAN": -2.48, "PBEsol": -2.88, "LDA": -3.3}, "C11_C22_C33_GPa": {"r²SCAN+rVV10": [425, 383, 395], "r²SCAN": [408, 384, 397], "PBEsol": [405, 366, 378], "LDA": [437, 382, 391]}, "C23_C13_C12_GPa": {"r²SCAN+rVV10": [132, 127, 169], "r²SCAN": [132, 120, 160], "PBEsol": [128, 125, 163], "LDA": [135, 139, 180]}, "C44_C55_C66_GPa": {"r²SCAN+rVV10": [98, 98, 136], "r²SCAN": [96, 92, 132], "PBEsol": [90, 91, 127], "LDA": [95, 99, 137]}, "gap_eV": {"r²SCAN+rVV10": 4.55, "r²SCAN": 4.57, "PBEsol": 3.97, "LDA": 3.95, "HSE06": 5.63}, "lattice_constants_A": {"r²SCAN+rVV10": [5.2, 4.969, 5.103], "r²SCAN": [5.216, 4.983, 5.119], "PBEsol": [5.196, 4.97, 5.102], "LDA": [5.15, 4.929, 5.058]}, "what_explains_them_in_r²SCAN+rVV10": {"angles_deg": [90.1, 90.2, 90.0], "volume_per_cation_site_A3": 32.97, "density_g_per_cm3": 10.513, "by_element": {"Ba": {"coordination": 6.9, "bond_A": 2.581, "bader_charge_e": 1.52, "mean_born_charge_e": 2.88, "shift_against_O_pm_per_MV_per_cm": 0.5, "shift_against_O_pm_per_percent_of_strain": -1.55}, "Hf": {"coordination": 6.7, "bond_A": 2.121, "bader_charge_e": 2.72, "mean_born_charge_e": 5.19, "shift_against_O_pm_per_MV_per_cm": 0.7, "shift_against_O_pm_per_percent_of_strain": -0.91}, "O": {"coordination": 3.3, "bond_A": 2.121, "bader_charge_e": -1.36, "mean_born_charge_e": -2.6}}, "mean_stress_in_the_plane_GPa": -4.7, "anions'_mean_polar_shift_A": 0.298, "vacancies'_and_guest_anions'_sites": [{"what": "anion vacancy", "bonded_sites": ["Ba", "Hf", "Hf"], "nearest_dopant_A": 2.0}], "effective_polar_frequency_per_cm": 315, "ions'_part_of_the_permittivity_33": {"linear": 17.1, "between fields of ±1 MV/cm": 17.1}, "with_the_ions_clamped": {"e33_C_per_m2": 0.6, "C33_GPa": 446}, "ions'_part_of_e33_C_per_m2": {"linear": -1.75, "between strains of ±0.5%": -1.75}}}, "tetragonal (P4₂/nmc)": {"orientation": "It has its fourfold axis in the film's plane.", "mean_static_permittivity": {"r²SCAN+rVV10": 31.7, "r²SCAN": 34.5, "PBEsol": 34.1, "LDA": 31.2}, "static_permittivity_normal_to_the_film": {"r²SCAN+rVV10": 31.2, "r²SCAN": 34.3, "PBEsol": 33.5, "LDA": 30.2}, "static_permittivity's_principal_values": {"r²SCAN+rVV10": [25.0, 28.7, 41.5], "r²SCAN": [25.6, 32.1, 45.6], "PBEsol": [26.6, 30.9, 44.9], "LDA": [25.5, 27.9, 40.0]}, "mean_optical_permittivity": {"r²SCAN+rVV10": 4.74, "r²SCAN": 4.71, "PBEsol": 5.15, "LDA": 5.17}, "gap_eV": {"r²SCAN+rVV10": 4.7, "r²SCAN": 4.75, "PBEsol": 4.15, "LDA": 4.1, "HSE06": 5.88}, "lattice_constants_A": {"r²SCAN+rVV10": [5.2, 4.969, 5.132], "r²SCAN": [5.216, 4.983, 5.145], "PBEsol": [5.196, 4.97, 5.128], "LDA": [5.15, 4.929, 5.083]}, "share_of_Hf_and_Zr_with_eight_bonds_of_those_that_vacancies_allow": {"r²SCAN+rVV10": 0.55, "r²SCAN": 0.55, "PBEsol": 0.55, "LDA": 0.55}, "what_explains_them_in_r²SCAN+rVV10": {"angles_deg": [91.3, 89.2, 90.0], "volume_per_cation_site_A3": 33.14, "density_g_per_cm3": 10.456, "by_element": {"Ba": {"coordination": 8.4, "bond_A": 2.619, "bader_charge_e": 1.54, "mean_born_charge_e": 2.8, "shift_against_O_pm_per_MV_per_cm": 1.0}, "Hf": {"coordination": 6.7, "bond_A": 2.132, "bader_charge_e": 2.73, "mean_born_charge_e": 5.23, "shift_against_O_pm_per_MV_per_cm": 1.05}, "O": {"coordination": 3.3, "bond_A": 2.136, "bader_charge_e": -1.37, "mean_born_charge_e": -2.62}}, "mean_stress_in_the_plane_GPa": -2.3, "anions'_mean_tetragonal_shift_along_a_b_c_A": [0.18, 0.03, 0.14], "vacancies'_and_guest_anions'_sites": [{"what": "anion vacancy", "bonded_sites": ["Ba", "Hf", "Hf", "Hf"], "nearest_dopant_A": 2.4}], "effective_polar_frequency_per_cm": 239, "ions'_part_of_the_permittivity_33": {"linear": 26.5, "between fields of ±1 MV/cm": 26.6}}}, "monoclinic (P2₁/c)": {"orientation": "It has its long axis (when stress-free) along the film's normal and its twofold axis in the film's plane.", "mean_static_permittivity": {"r²SCAN+rVV10": 17.1, "r²SCAN": 17.5, "PBEsol": 18.1, "LDA": 17.2}, "static_permittivity_normal_to_the_film": {"r²SCAN+rVV10": 15.0, "r²SCAN": 15.3, "PBEsol": 15.6, "LDA": 14.8}, "static_permittivity's_principal_values": {"r²SCAN+rVV10": [14.4, 18.4, 18.6], "r²SCAN": [14.7, 18.9, 19.0], "PBEsol": [15.1, 19.4, 19.7], "LDA": [14.4, 18.4, 18.9]}, "mean_optical_permittivity": {"r²SCAN+rVV10": 4.6, "r²SCAN": 4.57, "PBEsol": 4.98, "LDA": 5.01}, "gap_eV": {"r²SCAN+rVV10": 4.62, "r²SCAN": 4.61, "PBEsol": 4.0, "LDA": 3.97, "HSE06": 5.73}, "lattice_constants_A": {"r²SCAN+rVV10": [5.2, 4.969, 5.294], "r²SCAN": [5.216, 4.983, 5.327], "PBEsol": [5.196, 4.97, 5.31], "LDA": [5.15, 4.929, 5.255]}, "what_explains_them_in_r²SCAN+rVV10": {"angles_deg": [98.1, 90.1, 90.0], "volume_per_cation_site_A3": 33.86, "density_g_per_cm3": 10.235, "by_element": {"Ba": {"coordination": 5.8, "bond_A": 2.536, "bader_charge_e": 1.53, "mean_born_charge_e": 2.9, "shift_against_O_pm_per_MV_per_cm": 0.57}, "Hf": {"coordination": 6.6, "bond_A": 2.115, "bader_charge_e": 2.71, "mean_born_charge_e": 5.13, "shift_against_O_pm_per_MV_per_cm": 0.42}, "O": {"coordination": 3.3, "bond_A": 2.115, "bader_charge_e": -1.36, "mean_born_charge_e": -2.57}}, "mean_stress_in_the_plane_GPa": -5.0, "vacancies'_and_guest_anions'_sites": [{"what": "anion vacancy", "bonded_sites": ["Ba", "Hf", "Hf"], "nearest_dopant_A": 2.0}], "effective_polar_frequency_per_cm": 348, "ions'_part_of_the_permittivity_33": {"linear": 10.5, "between fields of ±1 MV/cm": 10.6}}}}, "changes": {"from": "HfO2 with Ba on 3.12% of the cation sites and compensating vacancies on 1.56% of the O sites, as a (001) film at 0% biaxial strain", "the polar phase's static permittivity normal to the film": {"r²SCAN+rVV10": -0.5, "r²SCAN": -0.7, "PBEsol": -0.6, "LDA": -0.4, "methods_agree_on_the_sign": "yes"}, "the polar phase's e33, in C/m²": {"r²SCAN+rVV10": 0.26, "r²SCAN": 0.31, "PBEsol": 0.26, "LDA": 0.22, "methods_agree_on_the_sign": "yes"}, "the polar phase's d33 with its plane clamped, in pm/V": {"r²SCAN+rVV10": 0.79, "r²SCAN": 0.89, "PBEsol": 0.82, "LDA": 0.72, "methods_agree_on_the_sign": "yes"}, "the tetragonal phase's static permittivity normal to the film, with its fourfold axis in the film's plane": {"r²SCAN+rVV10": -1.4, "r²SCAN": -0.3, "PBEsol": -1.3, "LDA": -2.3, "methods_agree_on_the_sign": "too close to tell", "note": "In at least one method the other case's tetragonal cell is far from its pure phase."}, "the monoclinic phase's static permittivity normal to the film, with its long axis (when stress-free) along the film's normal and its twofold axis in the film's plane": {"r²SCAN+rVV10": -0.1, "r²SCAN": -0.3, "PBEsol": -0.2, "LDA": -0.2, "methods_agree_on_the_sign": "too close to tell"}}, "r²SCAN+rVV10_structure_of_the_polar_phase": {"cell_A": [[10.401, 0.0, 0.0], [0.0, 9.938, 0.0], [-0.032, -0.019, 10.206]], "fractional_positions": {"Ba": "0.0077 0.0368 0.0100", "Hf": "0.9797 0.9887 0.5028; 0.0132 0.7604 0.7551; 0.0140 0.7571 0.2502; 0.9828 0.4817 0.9980; 0.9807 0.4947 0.5024; 0.0164 0.2605 0.7389; 0.0103 0.2661 0.2704; 0.7669 0.9864 0.7476; 0.7638 0.9870 0.2504; 0.7389 0.7618 0.0014; 0.7322 0.7585 0.5005; 0.7659 0.4880 0.7509; 0.7646 0.4909 0.2477; 0.7262 0.2561 0.9997; 0.7277 0.2558 0.4979; 0.4820 0.9862 0.9999; 0.4806 0.9868 0.5007; 0.5178 0.7574 0.7509; 0.5157 0.7578 0.2499; 0.4884 0.4939 0.9985; 0.4820 0.4902 0.4978; 0.5177 0.2562 0.7467; 0.5137 0.2567 0.2492; 0.2647 0.9839 0.7523; 0.2645 0.9850 0.2546; 0.2330 0.7543 0.9995; 0.2292 0.7579 0.5014; 0.2666 0.4926 0.7457; 0.2642 0.4905 0.2457; 0.2535 0.2638 0.9872; 0.2354 0.2564 0.4961", "O": "0.8658 0.8515 0.8716; 0.8783 0.8483 0.6244; 0.8684 0.8522 0.3788; 0.8725 0.8400 0.1335; 0.9343 0.5818 0.8198; 0.8130 0.5872 0.5696; 0.9321 0.5845 0.3196; 0.8141 0.5792 0.0637; 0.8704 0.3410 0.8753; 0.8786 0.3535 0.6231; 0.8640 0.3539 0.3780; 0.8857 0.3427 0.1265; 0.9345 0.0853 0.7702; 0.8057 0.0803 0.5500; 0.9364 0.0845 0.3056; 0.7896 0.0900 0.0756; 0.6170 0.8948 0.8775; 0.6285 0.8944 0.6253; 0.6155 0.8933 0.3760; 0.6273 0.8952 0.1263; 0.6837 0.6586 0.8167; 0.5632 0.6601 0.5666; 0.6828 0.6584 0.3184; 0.5674 0.6607 0.0695; 0.6184 0.3955 0.8727; 0.6299 0.3946 0.6240; 0.6152 0.3950 0.3735; 0.6316 0.3933 0.1247; 0.6816 0.1577 0.8169; 0.5610 0.1589 0.5680; 0.6793 0.1604 0.3172; 0.5483 0.1646 0.0633; 0.3711 0.8497 0.8766; 0.3788 0.8518 0.6272; 0.3670 0.8491 0.3772; 0.3835 0.8540 0.1255; 0.4338 0.5889 0.8182; 0.3149 0.5878 0.5675; 0.4308 0.5851 0.3141; 0.3150 0.5820 0.0658; 0.3743 0.3565 0.8677; 0.3818 0.3513 0.6205; 0.3646 0.3525 0.3695; 0.3846 0.3557 0.1207; 0.4270 0.0910 0.8222; 0.3113 0.0857 0.5684; 0.4312 0.0865 0.3192; 0.2916 0.0840 0.0672; 0.1284 0.8838 0.8710; 0.1267 0.8972 0.6257; 0.1159 0.8950 0.3786; 0.1424 0.8725 0.1369; 0.1807 0.6535 0.8196; 0.0640 0.6605 0.5726; 0.1828 0.6559 0.3248; 0.0703 0.6416 0.0772; 0.1233 0.3924 0.8749; 0.1328 0.3946 0.6226; 0.1179 0.4008 0.3759; 0.1287 0.3538 0.1205; 0.1764 0.1550 0.8244; 0.0607 0.1692 0.5498; 0.1802 0.1590 0.3130"}}, "notes_on_the_results": {"doubts": ["In every method the tetragonal cell has distorted with the cell's own period, and only 55% of the Hf and Zr that could have eight bonds keep them. That can halve its permittivity."]}, "run_times": ["one phase's search with PET-MAD, and its r²SCAN+rVV10 relaxations in our DFT code, 3 runs (95 atoms): 402 to 1,576 s each on 4 vCPUs (AMD EPYC).", "one phase's search with PET-MAD, and its r²SCAN+rVV10 relaxations in our DFT code, 3 runs (95 atoms): 606 to 2,092 s each on 8 vCPUs (AMD EPYC).", "one phase's r²SCAN+rVV10 relaxations in our DFT code as a clamped film, with starts and steps from PET-MAD, 3 runs (95 atoms): 152 to 351 s each on 8 vCPUs (AMD EPYC, Intel Xeon).", "r²SCAN+rVV10 relaxations and responses to fields and strains, for 3 phases, in our DFT code (95 atoms): 4,359 s on 16 vCPUs (Intel Xeon).", "the phases relaxed again in r²SCAN, in our DFT code, with steps from PET-MAD (95 atoms): 555 s on 8 vCPUs (Intel Xeon).", "r²SCAN relaxations and responses to fields and strains, for 3 phases, in our DFT code (95 atoms): 1,806 s on 16 vCPUs (AMD EPYC).", "the phases relaxed again in PBEsol, in our DFT code, with steps from PET-MAD (95 atoms): 171 s on 8 vCPUs (Intel Xeon).", "PBEsol relaxations and responses to fields and strains, for 3 phases, in our DFT code (95 atoms): 2,412 s on 16 vCPUs (Intel Xeon).", "the phases relaxed again in LDA, in our DFT code, with steps from PET-MAD (95 atoms): 592 s on 8 vCPUs (Intel Xeon).", "LDA relaxations and responses to fields and strains, for 3 phases, in our DFT code (95 atoms): 3,115 s on 16 vCPUs (Intel Xeon Platinum 8488C).", "HSE06 single points in our DFT code, with a search for lower electronic states (95 atoms): 1,454 s on 16 vCPUs (Intel Xeon)."]}